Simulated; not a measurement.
{"formula": "ZnAl3", "space_group": "Cmmm", "property": "Bader charges", "method": {"name": "r²SCAN, with Bader's analysis of the density", "program": "our DFT code", "known_error": "In our tests on over 100 crystals, our DFT code's and VASP's mean charges of an element differed by 0.01 e in the median, and by about 0.3 e at most, in perchlorates, where our DFT code's match a calculation with all the electrons."}, "notes": ["Sites are numbered by element in the order of the structure's list, and are given only where an element's atoms differ by 0.05 e or more.", "A Bader charge is not an oxidation state: in a salt it's usually smaller, and in an alloy it also counts how the atoms share the space.", "Our own script averages the atoms' charges, and gives any maximum of the density on a bond between two like atoms of a non-metal or metalloid to those atoms.", "Electrons between the atoms, as in an electride, count as an atom's unless the density has a maximum there."], "caution": "The crystal's structure or ground state is in some doubt; see the notes after the results.", "structure": {"cell": {"a": 5.604, "b": 7.879, "c": 2.832}, "sites": [["Zn", "2a", 0, 0, 0], ["Al", "2b", 0.5, 0, 0], ["Al", "4f", 0.25, 0.25, 0.5]], "relaxed_in": "r²SCAN", "starting_structure": "a calculated one from the Alexandria database"}, "values": {"mean_charges_e": {"Zn": -0.55, "Al": 0.18}, "charges_of_unlike_sites_e": {"Al1": 0.15, "Al2": 0.2}, "mean_basin_volumes_Å3": {"Zn": 17.1, "Al": 15.1}}, "ground_state": {"method": "r²SCAN", "program": "our DFT code", "energy_above_hull_meV_per_atom": 29, "magnetic_order": "none"}, "notes_on_the_results": {"notes": ["The remaining notes are on the crystal's structure and ground state.", "Another structure of this formula, one from Alexandria in space group R-3m, lies 10 meV per atom below the crystal."]}, "run_times": {"this_property": ["Our DFT code, r²SCAN single point with Bader charges (4 atoms, 3,264 k-points): 15 s on 4 vCPUs (Intel Xeon)."]}}